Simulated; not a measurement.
{"series": "Atoms on a site of S, in monolayer WS₂", "what_changes": "what is put in", "about": "These values are gathered from the members' own records, and the series may have further members that aren't given here. A pair of members is compared in the methods that have both. The methods disagree on it if two put it in opposite orders, each by more than any stated margin, and it's otherwise too close to tell if one is within that margin. Signs are counted likewise. A percentage is null where the mean size is within the margin. Agreement between methods doesn't show that they're right.", "quantities": [{"quantity": "the neutral defect's formation energy, with every element from its own phase, in eV", "methods_and_checks": ["Plane-wave DFT, of single defects or pairs in free-standing monolayers, in cells of 72 to 252 sites at Γ, with no spin–orbit coupling. Each charge's lowest shape and spin was searched for, and charged cells are corrected to a lone defect. HSE06, r²SCAN+rVV10 and rev-vdW-DF2 are relaxed on their own lattices. The screened hybrid, whose exact exchange follows the sheet's screening, is a single point on HSE06's structure. X_Y is X on a site of Y, v a vacancy, ad an adatom and i an interstitial. The levels missed their lab check, by about 15% of the gap against 12 that were measured on substrates, and ordered those no better than chance. HSE06's type of doping was right in 24 of 26 cases. No formation energy was checked against a measurement."], "members": [{"member": "v_S", "HSE06": 3.06, "r²SCAN+rVV10": 3.1, "rev-vdW-DF2": 2.95}, {"member": "H_S", "HSE06": 2.9, "r²SCAN+rVV10": 2.92, "rev-vdW-DF2": 2.89}, {"member": "Li_S", "HSE06": 2.28, "r²SCAN+rVV10": 2.27, "rev-vdW-DF2": 2.24}, {"member": "Be_S", "HSE06": 4.48, "r²SCAN+rVV10": 4.52, "rev-vdW-DF2": 4.41}, {"member": "B_S", "HSE06": 4.29, "r²SCAN+rVV10": 4.22, "rev-vdW-DF2": 4.09}, {"member": "C_S", "HSE06": 3.96, "r²SCAN+rVV10": 3.81, "rev-vdW-DF2": 3.65}, {"member": "N_S", "HSE06": 2.07, "r²SCAN+rVV10": 1.68, "rev-vdW-DF2": 1.62}, {"member": "F_S", "HSE06": 0.09, "r²SCAN+rVV10": -0.24, "rev-vdW-DF2": -0.06}, {"member": "Na_S", "HSE06": 2.14, "r²SCAN+rVV10": 2.04, "rev-vdW-DF2": 2.07}, {"member": "Mg_S", "HSE06": 3.45, "r²SCAN+rVV10": 3.5, "rev-vdW-DF2": 3.41}, {"member": "Al_S", "HSE06": 4.16, "r²SCAN+rVV10": 4.24, "rev-vdW-DF2": 4.08}, {"member": "Si_S", "note": "At the charge 0, r²SCAN+rVV10 has another shape or spin than HSE06, and rev-vdW-DF2 starts from that.", "HSE06": 4.14, "r²SCAN+rVV10": 4.15, "rev-vdW-DF2": 3.98}, {"member": "P_S", "HSE06": 2.2, "r²SCAN+rVV10": 2.15, "rev-vdW-DF2": 2.08}, {"member": "Cl_S", "HSE06": 1.82, "r²SCAN+rVV10": 1.49, "rev-vdW-DF2": 1.55}, {"member": "K_S", "HSE06": 1.58, "r²SCAN+rVV10": 1.36, "rev-vdW-DF2": 1.46}, {"member": "Ca_S", "HSE06": 1.8, "r²SCAN+rVV10": 1.64, "rev-vdW-DF2": 1.73}, {"member": "Sc_S", "HSE06": 2.32, "r²SCAN+rVV10": 2.32, "rev-vdW-DF2": 2.33}, {"member": "Ti_S", "HSE06": 2.94, "r²SCAN+rVV10": 3.14, "rev-vdW-DF2": 3.13}, {"member": "V_S", "note": "Its reservoir is a metal that HSE06 suits poorly.", "HSE06": 3.46, "r²SCAN+rVV10": 4.17, "rev-vdW-DF2": 4.42}, {"member": "Cr_S", "note": "Its reservoir is a metal that HSE06 suits poorly.", "HSE06": 3.67, "r²SCAN+rVV10": 4.17, "rev-vdW-DF2": 4.58}, {"member": "Mn_S", "note": "Its reservoir is a metal that HSE06 suits poorly.", "HSE06": 2.92, "r²SCAN+rVV10": 3.22, "rev-vdW-DF2": 3.75}, {"member": "Fe_S", "note": "Its reservoir is a metal that HSE06 suits poorly.", "HSE06": 3.79, "r²SCAN+rVV10": 4.36, "rev-vdW-DF2": 4.3}, {"member": "Co_S", "note": "Its reservoir is a metal that HSE06 suits poorly.", "HSE06": 3.65, "r²SCAN+rVV10": 4.3, "rev-vdW-DF2": 4.23}, {"member": "Ni_S", "note": "Its reservoir is a metal that HSE06 suits poorly.", "HSE06": 3.41, "r²SCAN+rVV10": 3.7, "rev-vdW-DF2": 3.39}, {"member": "Cu_S", "HSE06": 3.78, "r²SCAN+rVV10": 4.13, "rev-vdW-DF2": 3.86}, {"member": "Zn_S", "HSE06": 4.0, "r²SCAN+rVV10": 4.18, "rev-vdW-DF2": 3.98}, {"member": "Ga_S", "HSE06": 3.7, "r²SCAN+rVV10": 3.85, "rev-vdW-DF2": 3.42}, {"member": "Ge_S", "HSE06": 3.78, "r²SCAN+rVV10": 3.8, "rev-vdW-DF2": 3.5}, {"member": "As_S", "HSE06": 2.41, "r²SCAN+rVV10": 2.37, "rev-vdW-DF2": 2.27}, {"member": "Se_S", "HSE06": 0.4, "r²SCAN+rVV10": 0.46, "rev-vdW-DF2": 0.5}, {"member": "Br_S", "HSE06": 2.28, "r²SCAN+rVV10": 2.24, "rev-vdW-DF2": 2.25}, {"member": "Y_S", "HSE06": 1.96, "r²SCAN+rVV10": 1.92, "rev-vdW-DF2": 1.99}, {"member": "Zr_S", "HSE06": 2.71, "r²SCAN+rVV10": 2.77, "rev-vdW-DF2": 2.79}, {"member": "Nb_S", "HSE06": 4.42, "r²SCAN+rVV10": 4.6, "rev-vdW-DF2": 4.68}, {"member": "Mo_S", "HSE06": 5.3, "r²SCAN+rVV10": 5.56, "rev-vdW-DF2": 5.62}, {"member": "Ru_S", "note": "Its reservoir is a metal that HSE06 suits poorly.", "HSE06": 4.33, "r²SCAN+rVV10": 4.9, "rev-vdW-DF2": 5.12}, {"member": "Rh_S", "note": "Its reservoir is a metal that HSE06 suits poorly.", "HSE06": 3.5, "r²SCAN+rVV10": 4.11, "rev-vdW-DF2": 4.03}, {"member": "Pd_S", "note": "Its reservoir is a metal that HSE06 suits poorly.", "HSE06": 2.47, "r²SCAN+rVV10": 2.93, "rev-vdW-DF2": 2.75}, {"member": "Ag_S", "HSE06": 3.69, "r²SCAN+rVV10": 3.91, "rev-vdW-DF2": 3.72}, {"member": "Cd_S", "HSE06": 4.1, "r²SCAN+rVV10": 4.11, "rev-vdW-DF2": 3.97}, {"member": "In_S", "HSE06": 3.41, "r²SCAN+rVV10": 3.42, "rev-vdW-DF2": 3.19}, {"member": "Sn_S", "HSE06": 3.5, "r²SCAN+rVV10": 3.48, "rev-vdW-DF2": 3.24}, {"member": "Sb_S", "HSE06": 2.88, "r²SCAN+rVV10": 2.89, "rev-vdW-DF2": 2.75}, {"member": "Te_S", "HSE06": 1.28, "r²SCAN+rVV10": 1.37, "rev-vdW-DF2": 1.34}, {"member": "I_S", "HSE06": 2.89, "r²SCAN+rVV10": 2.9, "rev-vdW-DF2": 2.82}, {"member": "La_S", "HSE06": 1.2, "r²SCAN+rVV10": 1.16, "rev-vdW-DF2": 1.33}, {"member": "Hf_S", "HSE06": 3.3, "r²SCAN+rVV10": 3.39, "rev-vdW-DF2": 3.28}, {"member": "Ta_S", "HSE06": 5.32, "r²SCAN+rVV10": 5.44, "rev-vdW-DF2": 5.33}, {"member": "W_S", "HSE06": 6.81, "r²SCAN+rVV10": 6.94, "rev-vdW-DF2": 6.75}, {"member": "Os_S", "note": "Its reservoir is a metal that HSE06 suits poorly.", "HSE06": 6.14, "r²SCAN+rVV10": 6.44, "rev-vdW-DF2": 6.38}, {"member": "Ir_S", "note": "Its reservoir is a metal that HSE06 suits poorly.", "HSE06": 4.79, "r²SCAN+rVV10": 5.14, "rev-vdW-DF2": 4.94}, {"member": "Au_S", "HSE06": 3.8, "r²SCAN+rVV10": 3.95, "rev-vdW-DF2": 3.69}, {"member": "Tl_S", "HSE06": 3.03, "r²SCAN+rVV10": 3.05, "rev-vdW-DF2": 2.93}, {"member": "Pb_S", "HSE06": 3.27, "r²SCAN+rVV10": 3.24, "rev-vdW-DF2": 3.21}, {"member": "Bi_S", "HSE06": 3.05, "r²SCAN+rVV10": 3.04, "rev-vdW-DF2": 2.91}], "agreement": {"margin": 0.1, "all methods": {"on_each_member's_sign": {"agree": 54, "disagree": 0, "too_close_to_tell": 1}, "on_each_pair's_order": {"agree": 1298, "disagree": 66, "too_close_to_tell": 121}}, "r²SCAN+rVV10 against HSE06": {"on_each_member's_sign": {"agree": 54, "disagree": 0, "too_close_to_tell": 1}, "on_each_pair's_order": {"agree": 1335, "disagree": 34, "too_close_to_tell": 116}, "mean_difference": 0.106, "mean_absolute_difference_as_percent_of_the_mean_size": 5.6, "mean_absolute_difference_in_changes_between_members_as_percent_of_their_mean_size": 18.8}, "rev-vdW-DF2 against HSE06": {"on_each_member's_sign": {"agree": 54, "disagree": 0, "too_close_to_tell": 1}, "on_each_pair's_order": {"agree": 1311, "disagree": 63, "too_close_to_tell": 111}, "mean_difference": 0.0498, "mean_absolute_difference_as_percent_of_the_mean_size": 6.4, "mean_absolute_difference_in_changes_between_members_as_percent_of_their_mean_size": 22.5}}}, {"quantity": "the (+1/0) level, in eV above the middle of each method's own gap", "methods_and_checks": ["Plane-wave DFT, of single defects or pairs in free-standing monolayers, in cells of 72 to 252 sites at Γ, with no spin–orbit coupling. Each charge's lowest shape and spin was searched for, and charged cells are corrected to a lone defect. HSE06, r²SCAN+rVV10 and rev-vdW-DF2 are relaxed on their own lattices. The screened hybrid, whose exact exchange follows the sheet's screening, is a single point on HSE06's structure. X_Y is X on a site of Y, v a vacancy, ad an adatom and i an interstitial. The levels missed their lab check, by about 15% of the gap against 12 that were measured on substrates, and ordered those no better than chance. HSE06's type of doping was right in 24 of 26 cases. No formation energy was checked against a measurement."], "members": [{"member": "v_S", "note": "No such level was found in or near the gap."}, {"member": "H_S", "note": "HSE06's gap is 2.36 eV.", "HSE06": -0.47, "screened hybrid": -0.45, "r²SCAN+rVV10": -0.44, "rev-vdW-DF2": -0.43}, {"member": "Li_S", "note": "HSE06's gap is 2.36 eV.", "HSE06": -0.31, "screened hybrid": -0.3, "r²SCAN+rVV10": -0.3, "rev-vdW-DF2": -0.28}, {"member": "Be_S", "note": "HSE06's gap is 2.36 eV.", "HSE06": -0.49, "screened hybrid": -0.46, "r²SCAN+rVV10": -0.47, "rev-vdW-DF2": -0.49}, {"member": "B_S", "note": "HSE06's gap is 2.36 eV.", "HSE06": -1.3, "screened hybrid": -1.27, "r²SCAN+rVV10": -1.19, "rev-vdW-DF2": -1.14}, {"member": "C_S", "note": "No such level was found in or near the gap."}, {"member": "N_S", "note": "HSE06's gap is 2.36 eV.", "HSE06": -1.3, "screened hybrid": -1.25, "r²SCAN+rVV10": -1.13, "rev-vdW-DF2": -1.12}, {"member": "F_S", "note": "HSE06's gap is 2.36 eV.", "HSE06": -0.05, "screened hybrid": 0.0, "r²SCAN+rVV10": 0.0, "rev-vdW-DF2": -0.02}, {"member": "Na_S", "note": "HSE06's gap is 2.36 eV.", "HSE06": -0.23, "screened hybrid": -0.23, "r²SCAN+rVV10": -0.23, "rev-vdW-DF2": -0.21}, {"member": "Mg_S", "note": "HSE06's gap is 2.36 eV.", "HSE06": -0.5, "screened hybrid": -0.46, "r²SCAN+rVV10": -0.45, "rev-vdW-DF2": -0.43}, {"member": "Al_S", "note": "HSE06's gap is 2.36 eV.", "HSE06": -0.67, "screened hybrid": -0.77, "r²SCAN+rVV10": -0.76, "rev-vdW-DF2": -0.39}, {"member": "Si_S", "note": "HSE06's gap is 2.36 eV. At the charge 0, r²SCAN+rVV10 has another shape or spin than HSE06, and rev-vdW-DF2 starts from that.", "HSE06": -1.38, "screened hybrid": -1.27, "r²SCAN+rVV10": -1.23, "rev-vdW-DF2": -1.18}, {"member": "P_S", "note": "HSE06's gap is 2.36 eV. The defect overlaps its images, so this value depends on the cell's size. In r²SCAN+rVV10 it moves by -0.14 eV from Γ to the zone's boundary. At the charge +1 the carrier is lower when spread over the cell in HSE06, where a higher state that holds it is counted.", "HSE06": -1.47, "screened hybrid": -1.43, "r²SCAN+rVV10": -1.29}, {"member": "Cl_S", "note": "HSE06's gap is 2.36 eV.", "HSE06": 0.33, "screened hybrid": 0.33, "r²SCAN+rVV10": 0.32, "rev-vdW-DF2": 0.29}, {"member": "K_S", "note": "HSE06's gap is 2.36 eV.", "HSE06": -0.16, "screened hybrid": -0.18, "r²SCAN+rVV10": -0.17, "rev-vdW-DF2": -0.16}, {"member": "Ca_S", "note": "HSE06's gap is 2.36 eV.", "HSE06": -0.37, "screened hybrid": -0.37, "r²SCAN+rVV10": -0.36, "rev-vdW-DF2": -0.35}, {"member": "Sc_S", "note": "HSE06's gap is 2.36 eV. At the charge +1, r²SCAN+rVV10 has another shape or spin than HSE06, and rev-vdW-DF2 starts from that.", "HSE06": -0.65, "screened hybrid": -0.67, "r²SCAN+rVV10": -0.64, "rev-vdW-DF2": -0.73}, {"member": "Ti_S", "note": "HSE06's gap is 2.36 eV.", "HSE06": -0.72, "screened hybrid": -0.72, "r²SCAN+rVV10": -0.73, "rev-vdW-DF2": -0.81}, {"member": "V_S", "note": "HSE06's gap is 2.36 eV.", "HSE06": -0.62, "screened hybrid": -0.65, "r²SCAN+rVV10": -0.67, "rev-vdW-DF2": -0.79}, {"member": "Cr_S", "note": "HSE06's gap is 2.36 eV.", "HSE06": -0.56, "screened hybrid": -0.6, "r²SCAN+rVV10": -0.64, "rev-vdW-DF2": -0.74}, {"member": "Mn_S", "note": "HSE06's gap is 2.36 eV.", "HSE06": -0.87, "screened hybrid": -0.92, "r²SCAN+rVV10": -0.94, "rev-vdW-DF2": -1.03}, {"member": "Fe_S", "note": "HSE06's gap is 2.36 eV.", "HSE06": -0.3, "screened hybrid": -0.29, "r²SCAN+rVV10": -0.35, "rev-vdW-DF2": -0.53}, {"member": "Co_S", "note": "HSE06's gap is 2.36 eV.", "HSE06": -0.44, "screened hybrid": -0.47, "r²SCAN+rVV10": -0.57, "rev-vdW-DF2": -0.91}, {"member": "Ni_S", "note": "HSE06's gap is 2.36 eV.", "HSE06": -0.79, "screened hybrid": -1.16, "r²SCAN+rVV10": -1.27}, {"member": "Cu_S", "note": "HSE06's gap is 2.36 eV.", "HSE06": -0.36, "screened hybrid": -0.37, "r²SCAN+rVV10": -0.37, "rev-vdW-DF2": -0.36}, {"member": "Zn_S", "note": "HSE06's gap is 2.36 eV.", "HSE06": -0.74, "screened hybrid": -0.74, "r²SCAN+rVV10": -0.72, "rev-vdW-DF2": -0.66}, {"member": "Ga_S", "note": "HSE06's gap is 2.36 eV.", "HSE06": -0.41, "screened hybrid": -0.43, "r²SCAN+rVV10": -0.43, "rev-vdW-DF2": -0.39}, {"member": "Ge_S", "note": "HSE06's gap is 2.36 eV.", "HSE06": -1.09, "screened hybrid": -1.11, "r²SCAN+rVV10": -1.08, "rev-vdW-DF2": -0.98}, {"member": "As_S", "note": "HSE06's gap is 2.36 eV. The defect overlaps its images, so this value depends on the cell's size.", "HSE06": -1.4, "screened hybrid": -1.36}, {"member": "Se_S", "note": "No such level was found in or near the gap."}, {"member": "Br_S", "note": "HSE06's gap is 2.36 eV.", "HSE06": 0.3, "screened hybrid": 0.29, "r²SCAN+rVV10": 0.29, "rev-vdW-DF2": 0.25}, {"member": "Y_S", "note": "HSE06's gap is 2.36 eV.", "HSE06": -0.56, "screened hybrid": -0.52, "r²SCAN+rVV10": -0.53, "rev-vdW-DF2": -0.62}, {"member": "Zr_S", "note": "HSE06's gap is 2.36 eV.", "HSE06": -0.89, "screened hybrid": -0.86, "r²SCAN+rVV10": -0.85, "rev-vdW-DF2": -0.88}, {"member": "Nb_S", "note": "HSE06's gap is 2.36 eV.", "HSE06": -0.36, "screened hybrid": -0.35, "r²SCAN+rVV10": -0.33, "rev-vdW-DF2": -0.25}, {"member": "Mo_S", "note": "HSE06's gap is 2.36 eV.", "HSE06": -0.78, "screened hybrid": -0.71, "r²SCAN+rVV10": -0.68, "rev-vdW-DF2": -0.64}, {"member": "Ru_S", "note": "HSE06's gap is 2.36 eV.", "HSE06": -0.89, "screened hybrid": -0.88, "r²SCAN+rVV10": -0.85, "rev-vdW-DF2": -0.89}, {"member": "Rh_S", "note": "HSE06's gap is 2.36 eV.", "HSE06": -1.24, "screened hybrid": -1.18, "r²SCAN+rVV10": -1.16, "rev-vdW-DF2": -1.21}, {"member": "Pd_S", "note": "No such level was found in or near the gap."}, {"member": "Ag_S", "note": "HSE06's gap is 2.36 eV.", "HSE06": -0.25, "screened hybrid": -0.23, "r²SCAN+rVV10": -0.23, "rev-vdW-DF2": -0.24}, {"member": "Cd_S", "note": "HSE06's gap is 2.36 eV.", "HSE06": -0.44, "screened hybrid": -0.45, "r²SCAN+rVV10": -0.44, "rev-vdW-DF2": -0.4}, {"member": "In_S", "note": "HSE06's gap is 2.36 eV.", "HSE06": -0.33, "screened hybrid": -0.35, "r²SCAN+rVV10": -0.35, "rev-vdW-DF2": -0.31}, {"member": "Sn_S", "note": "HSE06's gap is 2.36 eV.", "HSE06": -0.82, "screened hybrid": -0.82, "r²SCAN+rVV10": -0.81, "rev-vdW-DF2": -0.75}, {"member": "Sb_S", "note": "HSE06's gap is 2.36 eV.", "HSE06": -1.28, "screened hybrid": -1.24, "r²SCAN+rVV10": -1.2, "rev-vdW-DF2": -1.17}, {"member": "Te_S", "note": "No such level was found in or near the gap."}, {"member": "I_S", "note": "HSE06's gap is 2.36 eV.", "HSE06": 0.24, "screened hybrid": 0.22, "r²SCAN+rVV10": 0.22, "rev-vdW-DF2": 0.18}, {"member": "La_S", "note": "HSE06's gap is 2.36 eV.", "HSE06": -0.5, "screened hybrid": -0.45, "r²SCAN+rVV10": -0.46, "rev-vdW-DF2": -0.55}, {"member": "Hf_S", "note": "HSE06's gap is 2.36 eV.", "HSE06": -0.84, "screened hybrid": -0.82, "r²SCAN+rVV10": -0.8, "rev-vdW-DF2": -0.85}, {"member": "Ta_S", "note": "HSE06's gap is 2.36 eV.", "HSE06": -0.02, "screened hybrid": -0.04, "r²SCAN+rVV10": -0.03, "rev-vdW-DF2": -0.01}, {"member": "W_S", "note": "HSE06's gap is 2.36 eV.", "HSE06": -0.37, "screened hybrid": -0.31, "r²SCAN+rVV10": -0.31, "rev-vdW-DF2": -0.33}, {"member": "Os_S", "note": "HSE06's gap is 2.36 eV.", "HSE06": -0.61, "screened hybrid": -0.59, "r²SCAN+rVV10": -0.58, "rev-vdW-DF2": -0.65}, {"member": "Ir_S", "note": "HSE06's gap is 2.36 eV.", "HSE06": -1.16, "screened hybrid": -1.08, "r²SCAN+rVV10": -1.04, "rev-vdW-DF2": -1.06}, {"member": "Au_S", "note": "HSE06's gap is 2.36 eV.", "HSE06": -0.17, "screened hybrid": -0.16, "r²SCAN+rVV10": -0.16, "rev-vdW-DF2": -0.19}, {"member": "Tl_S", "note": "HSE06's gap is 2.36 eV.", "HSE06": -0.28, "screened hybrid": -0.29, "r²SCAN+rVV10": -0.29, "rev-vdW-DF2": -0.27}, {"member": "Pb_S", "note": "HSE06's gap is 2.36 eV.", "HSE06": -0.7, "screened hybrid": -0.69, "r²SCAN+rVV10": -0.68, "rev-vdW-DF2": -0.64}, {"member": "Bi_S", "note": "HSE06's gap is 2.36 eV.", "HSE06": -1.13, "screened hybrid": -1.09, "r²SCAN+rVV10": -1.08, "rev-vdW-DF2": -1.08}], "agreement": {"margin": 0.1, "all methods": {"on_each_member's_sign": {"agree": 48, "disagree": 0, "too_close_to_tell": 2}, "on_each_pair's_order": {"agree": 947, "disagree": 26, "too_close_to_tell": 252}}, "screened hybrid against HSE06": {"on_each_member's_sign": {"agree": 48, "disagree": 0, "too_close_to_tell": 2}, "on_each_pair's_order": {"agree": 1028, "disagree": 0, "too_close_to_tell": 197}, "mean_difference": 0.004, "mean_absolute_difference_as_percent_of_the_mean_size": 5.6, "mean_absolute_difference_in_changes_between_members_as_percent_of_their_mean_size": 10.9}, "r²SCAN+rVV10 against HSE06": {"on_each_member's_sign": {"agree": 47, "disagree": 0, "too_close_to_tell": 2}, "on_each_pair's_order": {"agree": 962, "disagree": 5, "too_close_to_tell": 209}, "mean_difference": 0.011, "mean_absolute_difference_as_percent_of_the_mean_size": 8.8, "mean_absolute_difference_in_changes_between_members_as_percent_of_their_mean_size": 17.3}, "rev-vdW-DF2 against HSE06": {"on_each_member's_sign": {"agree": 45, "disagree": 0, "too_close_to_tell": 2}, "on_each_pair's_order": {"agree": 848, "disagree": 18, "too_close_to_tell": 215}, "mean_difference": 0.00723, "mean_absolute_difference_as_percent_of_the_mean_size": 13.2, "mean_absolute_difference_in_changes_between_members_as_percent_of_their_mean_size": 25.9}}}, {"quantity": "the (0/-1) level, in eV above the middle of each method's own gap", "methods_and_checks": ["Plane-wave DFT, of single defects or pairs in free-standing monolayers, in cells of 72 to 252 sites at Γ, with no spin–orbit coupling. Each charge's lowest shape and spin was searched for, and charged cells are corrected to a lone defect. HSE06, r²SCAN+rVV10 and rev-vdW-DF2 are relaxed on their own lattices. The screened hybrid, whose exact exchange follows the sheet's screening, is a single point on HSE06's structure. X_Y is X on a site of Y, v a vacancy, ad an adatom and i an interstitial. The levels missed their lab check, by about 15% of the gap against 12 that were measured on substrates, and ordered those no better than chance. HSE06's type of doping was right in 24 of 26 cases. No formation energy was checked against a measurement."], "members": [{"member": "v_S", "note": "HSE06's gap is 2.36 eV.", "HSE06": 0.83, "screened hybrid": 0.83, "r²SCAN+rVV10": 0.83, "rev-vdW-DF2": 0.83}, {"member": "H_S", "note": "HSE06's gap is 2.36 eV.", "HSE06": 0.66, "screened hybrid": 0.67, "r²SCAN+rVV10": 0.67, "rev-vdW-DF2": 0.7}, {"member": "Li_S", "note": "HSE06's gap is 2.36 eV.", "HSE06": 0.8, "screened hybrid": 0.82, "r²SCAN+rVV10": 0.82, "rev-vdW-DF2": 0.83}, {"member": "Be_S", "note": "HSE06's gap is 2.36 eV.", "HSE06": 0.19, "screened hybrid": 0.23, "r²SCAN+rVV10": 0.22, "rev-vdW-DF2": 0.16}, {"member": "B_S", "note": "HSE06's gap is 2.36 eV.", "HSE06": -0.33, "screened hybrid": -0.28, "r²SCAN+rVV10": -0.24, "rev-vdW-DF2": -0.25}, {"member": "C_S", "note": "HSE06's gap is 2.36 eV.", "HSE06": 0.24, "screened hybrid": 0.21, "r²SCAN+rVV10": 0.25, "rev-vdW-DF2": 0.32}, {"member": "N_S", "note": "HSE06's gap is 2.36 eV.", "HSE06": -0.16, "screened hybrid": -0.14, "r²SCAN+rVV10": -0.1, "rev-vdW-DF2": -0.12}, {"member": "F_S", "note": "HSE06's gap is 2.36 eV.", "HSE06": 1.09, "screened hybrid": 1.1, "r²SCAN+rVV10": 1.05, "rev-vdW-DF2": 0.81}, {"member": "Na_S", "note": "HSE06's gap is 2.36 eV.", "HSE06": 0.9, "screened hybrid": 0.92, "r²SCAN+rVV10": 0.91, "rev-vdW-DF2": 0.92}, {"member": "Mg_S", "note": "HSE06's gap is 2.36 eV.", "HSE06": 0.82, "screened hybrid": 0.83, "r²SCAN+rVV10": 0.79, "rev-vdW-DF2": 0.68}, {"member": "Al_S", "note": "HSE06's gap is 2.36 eV.", "HSE06": 0.45, "screened hybrid": 0.46, "r²SCAN+rVV10": 0.42, "rev-vdW-DF2": 0.36}, {"member": "Si_S", "note": "HSE06's gap is 2.36 eV. At the charge 0, r²SCAN+rVV10 has another shape or spin than HSE06, and rev-vdW-DF2 starts from that.", "HSE06": -0.26, "screened hybrid": -0.31, "r²SCAN+rVV10": -0.25, "rev-vdW-DF2": -0.23}, {"member": "P_S", "note": "HSE06's gap is 2.36 eV. In r²SCAN+rVV10 with spin–orbit coupling a carrier spreads over the cell, unlike in HSE06.", "HSE06": -0.52, "screened hybrid": -0.48, "r²SCAN+rVV10": -0.42, "rev-vdW-DF2": -0.46}, {"member": "Cl_S", "note": "HSE06's gap is 2.36 eV.", "HSE06": 1.24, "screened hybrid": 1.23, "r²SCAN+rVV10": 1.17, "rev-vdW-DF2": 0.96}, {"member": "K_S", "note": "HSE06's gap is 2.36 eV.", "HSE06": 0.99, "screened hybrid": 1.0, "r²SCAN+rVV10": 0.99, "rev-vdW-DF2": 0.99}, {"member": "Ca_S", "note": "HSE06's gap is 2.36 eV.", "HSE06": 0.97, "screened hybrid": 0.98, "r²SCAN+rVV10": 0.94, "rev-vdW-DF2": 0.8}, {"member": "Sc_S", "note": "HSE06's gap is 2.36 eV.", "HSE06": 0.57, "screened hybrid": 0.6, "r²SCAN+rVV10": 0.58, "rev-vdW-DF2": 0.49}, {"member": "Ti_S", "note": "HSE06's gap is 2.36 eV.", "HSE06": 1.04, "screened hybrid": 1.08, "r²SCAN+rVV10": 1.09, "rev-vdW-DF2": 1.1}, {"member": "V_S", "note": "HSE06's gap is 2.36 eV.", "HSE06": 0.67, "screened hybrid": 0.75, "r²SCAN+rVV10": 0.77, "rev-vdW-DF2": 0.78}, {"member": "Cr_S", "note": "HSE06's gap is 2.36 eV.", "HSE06": 0.53, "screened hybrid": 0.5, "r²SCAN+rVV10": 0.46, "rev-vdW-DF2": 0.37}, {"member": "Mn_S", "note": "HSE06's gap is 2.36 eV.", "HSE06": 1.02, "screened hybrid": 1.05, "r²SCAN+rVV10": 1.04, "rev-vdW-DF2": 1.01}, {"member": "Fe_S", "note": "HSE06's gap is 2.36 eV.", "HSE06": 0.82, "screened hybrid": 0.87, "r²SCAN+rVV10": 0.94, "rev-vdW-DF2": 1.16}, {"member": "Co_S", "note": "HSE06's gap is 2.36 eV.", "HSE06": 0.9, "screened hybrid": 0.91, "r²SCAN+rVV10": 0.9, "rev-vdW-DF2": 0.91}, {"member": "Ni_S", "note": "HSE06's gap is 2.36 eV.", "HSE06": 0.9, "screened hybrid": 0.97, "r²SCAN+rVV10": 0.96, "rev-vdW-DF2": 0.95}, {"member": "Cu_S", "note": "HSE06's gap is 2.36 eV.", "HSE06": 0.72, "screened hybrid": 0.73, "r²SCAN+rVV10": 0.72, "rev-vdW-DF2": 0.73}, {"member": "Zn_S", "note": "HSE06's gap is 2.36 eV.", "HSE06": 0.63, "screened hybrid": 0.62, "r²SCAN+rVV10": 0.59, "rev-vdW-DF2": 0.51}, {"member": "Ga_S", "note": "HSE06's gap is 2.36 eV.", "HSE06": 0.63, "screened hybrid": 0.62, "r²SCAN+rVV10": 0.6, "rev-vdW-DF2": 0.66}, {"member": "Ge_S", "note": "HSE06's gap is 2.36 eV.", "HSE06": 0.14, "screened hybrid": 0.15, "r²SCAN+rVV10": 0.13, "rev-vdW-DF2": 0.25}, {"member": "As_S", "note": "HSE06's gap is 2.36 eV. In r²SCAN+rVV10 with spin–orbit coupling a carrier spreads over the cell, unlike in HSE06.", "HSE06": -0.54, "screened hybrid": -0.51, "r²SCAN+rVV10": -0.44, "rev-vdW-DF2": -0.4}, {"member": "Se_S", "note": "No such level was found in or near the gap."}, {"member": "Br_S", "note": "HSE06's gap is 2.36 eV.", "HSE06": 1.23, "screened hybrid": 1.2, "r²SCAN+rVV10": 1.15, "rev-vdW-DF2": 0.95}, {"member": "Y_S", "note": "HSE06's gap is 2.36 eV.", "HSE06": 0.62, "screened hybrid": 0.65, "r²SCAN+rVV10": 0.63, "rev-vdW-DF2": 0.53}, {"member": "Zr_S", "note": "HSE06's gap is 2.36 eV.", "HSE06": 1.54, "screened hybrid": 1.5, "rev-vdW-DF2": 1.27}, {"member": "Nb_S", "note": "HSE06's gap is 2.36 eV.", "HSE06": 1.19, "screened hybrid": 1.19, "r²SCAN+rVV10": 1.13, "rev-vdW-DF2": 1.01}, {"member": "Mo_S", "note": "HSE06's gap is 2.36 eV.", "HSE06": 0.54, "screened hybrid": 0.52, "r²SCAN+rVV10": 0.53, "rev-vdW-DF2": 0.64}, {"member": "Ru_S", "note": "HSE06's gap is 2.36 eV.", "HSE06": 1.02, "screened hybrid": 1.03, "r²SCAN+rVV10": 0.92, "rev-vdW-DF2": 0.62}, {"member": "Rh_S", "note": "HSE06's gap is 2.36 eV.", "HSE06": 0.36, "screened hybrid": 0.3, "r²SCAN+rVV10": 0.23, "rev-vdW-DF2": 0.11}, {"member": "Pd_S", "note": "HSE06's gap is 2.36 eV.", "HSE06": 1.17, "screened hybrid": 1.18, "r²SCAN+rVV10": 1.14, "rev-vdW-DF2": 1.09}, {"member": "Ag_S", "note": "HSE06's gap is 2.36 eV.", "HSE06": 0.83, "screened hybrid": 0.85, "r²SCAN+rVV10": 0.85, "rev-vdW-DF2": 0.84}, {"member": "Cd_S", "note": "HSE06's gap is 2.36 eV.", "HSE06": 0.63, "screened hybrid": 0.65, "r²SCAN+rVV10": 0.64, "rev-vdW-DF2": 0.68}, {"member": "In_S", "note": "HSE06's gap is 2.36 eV.", "HSE06": 0.75, "screened hybrid": 0.75, "r²SCAN+rVV10": 0.73, "rev-vdW-DF2": 0.77}, {"member": "Sn_S", "note": "HSE06's gap is 2.36 eV.", "HSE06": 0.41, "screened hybrid": 0.43, "r²SCAN+rVV10": 0.4, "rev-vdW-DF2": 0.34}, {"member": "Sb_S", "note": "HSE06's gap is 2.36 eV.", "HSE06": -0.29, "screened hybrid": -0.25, "r²SCAN+rVV10": -0.24, "rev-vdW-DF2": -0.23}, {"member": "Te_S", "note": "No such level was found in or near the gap."}, {"member": "I_S", "note": "HSE06's gap is 2.36 eV.", "HSE06": 1.21, "screened hybrid": 1.17, "r²SCAN+rVV10": 1.18, "rev-vdW-DF2": 1.13}, {"member": "La_S", "note": "HSE06's gap is 2.36 eV.", "HSE06": 0.63, "screened hybrid": 0.67, "r²SCAN+rVV10": 0.65, "rev-vdW-DF2": 0.56}, {"member": "Hf_S", "note": "HSE06's gap is 2.36 eV. At the charge -1 the carrier is lower when spread over the cell in HSE06, where a higher state that holds it is counted.", "HSE06": 1.56, "screened hybrid": 1.55, "r²SCAN+rVV10": 1.45, "rev-vdW-DF2": 1.29}, {"member": "Ta_S", "note": "HSE06's gap is 2.36 eV.", "HSE06": 1.39, "screened hybrid": 1.37, "r²SCAN+rVV10": 1.27, "rev-vdW-DF2": 1.11}, {"member": "W_S", "note": "HSE06's gap is 2.36 eV.", "HSE06": 0.78, "screened hybrid": 0.78, "r²SCAN+rVV10": 0.77, "rev-vdW-DF2": 0.79}, {"member": "Os_S", "note": "HSE06's gap is 2.36 eV.", "HSE06": 0.95, "screened hybrid": 0.93, "r²SCAN+rVV10": 0.83, "rev-vdW-DF2": 0.61}, {"member": "Ir_S", "note": "HSE06's gap is 2.36 eV.", "HSE06": 0.31, "screened hybrid": 0.29, "r²SCAN+rVV10": 0.24, "rev-vdW-DF2": 0.11}, {"member": "Au_S", "note": "HSE06's gap is 2.36 eV.", "HSE06": 0.88, "screened hybrid": 0.9, "r²SCAN+rVV10": 0.88, "rev-vdW-DF2": 0.87}, {"member": "Tl_S", "note": "HSE06's gap is 2.36 eV.", "HSE06": 0.82, "screened hybrid": 0.83, "r²SCAN+rVV10": 0.81, "rev-vdW-DF2": 0.83}, {"member": "Pb_S", "note": "HSE06's gap is 2.36 eV.", "HSE06": 0.55, "screened hybrid": 0.56, "r²SCAN+rVV10": 0.53, "rev-vdW-DF2": 0.46}, {"member": "Bi_S", "note": "HSE06's gap is 2.36 eV.", "HSE06": -0.12, "screened hybrid": -0.08, "r²SCAN+rVV10": -0.08, "rev-vdW-DF2": -0.09}], "agreement": {"margin": 0.1, "all methods": {"on_each_member's_sign": {"agree": 51, "disagree": 0, "too_close_to_tell": 2}, "on_each_pair's_order": {"agree": 1058, "disagree": 37, "too_close_to_tell": 283}}, "screened hybrid against HSE06": {"on_each_member's_sign": {"agree": 52, "disagree": 0, "too_close_to_tell": 1}, "on_each_pair's_order": {"agree": 1167, "disagree": 0, "too_close_to_tell": 211}, "mean_difference": 0.00906, "mean_absolute_difference_as_percent_of_the_mean_size": 3.3, "mean_absolute_difference_in_changes_between_members_as_percent_of_their_mean_size": 5.9}, "rev-vdW-DF2 against HSE06": {"on_each_member's_sign": {"agree": 52, "disagree": 0, "too_close_to_tell": 1}, "on_each_pair's_order": {"agree": 1065, "disagree": 36, "too_close_to_tell": 277}, "mean_difference": -0.0526, "mean_absolute_difference_as_percent_of_the_mean_size": 14.9, "mean_absolute_difference_in_changes_between_members_as_percent_of_their_mean_size": 28.9}, "r²SCAN+rVV10 against HSE06": {"on_each_member's_sign": {"agree": 50, "disagree": 0, "too_close_to_tell": 2}, "on_each_pair's_order": {"agree": 1095, "disagree": 1, "too_close_to_tell": 230}, "mean_difference": -0.00635, "mean_absolute_difference_as_percent_of_the_mean_size": 5.9, "mean_absolute_difference_in_changes_between_members_as_percent_of_their_mean_size": 12.0}}}]}